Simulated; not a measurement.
{"formula": "Ag5Bi2O6", "space_group": "P-31m", "property": "plasma frequency and Fermi velocity", "method": {"name": "r²SCAN", "program": "The DFT code and BoltzTraP2 26.3.1", "known_error": "In our tests on 28 metals, its plasma frequencies missed the measured ones by 13% in the median and were mostly too high, most of all in the magnets Fe and FeSn, at 1.7 and 2.6 times the measured."}, "notes": ["BoltzTraP2 interpolated the bands from 136 irreducible k-points. The sums over the Fermi surface are at 300 K, without spin–orbit coupling. The plasma frequency is Drude's, unscreened. All electrons are taken to have one mean free path λ, which isn't calculated. Correlations that make electrons heavier are left out.", "These are the figures of the magnetic order that is given, and can change much with that order.", "The remaining notes are on the crystal's structure and ground state.", "Without a U, r²SCAN can turn an insulating oxide or halide with moments into a metal.", "r²SCAN can give a metal moments that are too large, or that the real one lacks, and can choose the wrong order."], "caution": "The crystal's structure or ground state is in some doubt; see the notes after the results.", "structure": {"cell": {"a": 6.085, "c": 6.436}, "sites": [["Ag", "2e", 0, 0, 0.2338], ["Ag", "3f", 0.5, 0, 0], ["Bi", "2d", "1/3", "2/3", 0.5], ["O", "6k", 0.3738, 0, 0.302]], "relaxed_in": "r²SCAN", "starting_structure": "a calculated one, made by putting other elements into a structure from the Materials Project or the Crystallography Open Database and relaxing it with the learned potential PET-OMat"}, "values": {"plasma_frequency_eV": 1.45, "rms_fermi_velocity_1e5_m_per_s": 2.03, "resistivity_times_mean_free_path_1e-16_ohm_m2": 49.4, "lowest_plasma_frequency_eV": 1.38, "highest_plasma_frequency_eV": 1.59, "resistivity_times_mean_free_path_along_best_axis_1e-16_ohm_m2": 43.3, "resistivity_times_mean_free_path_along_worst_axis_1e-16_ohm_m2": 53.2, "spin_polarisation_of_current_percent": -21}, "ground_state": {"method": "r²SCAN", "program": "dft", "energy_above_hull_meV_per_atom": 19, "magnetic_order": "ferromagnetic", "kind_of_order_is_decided_in_this_method": false}, "notes_on_the_results": {"notes": ["The plasma frequency is 1.38 eV in the ab plane and 1.59 along c, with a root mean square of 1.45.", "The resistivity times λ is 53.2 × 10⁻¹⁶ Ω m² in the ab plane and 43.3 along c, with a harmonic mean of 49.4.", "The mean plasma frequency is 0.91 eV for the majority spin and 1.13 eV for the minority spin, which add in squares. In these sums the two spins have 0.15 and 0.16 states per eV and atom, with root-mean-square velocities of 1.82 and 2.21 × 10⁵ m/s. With one relaxation time, the current's spin polarisation is 21%, in favour of the minority spin.", "The remaining notes are on the crystal's structure and ground state.", "The magnetic order is undecided, since the lowest states are too close to rank with confidence."]}, "run_times": {"this_property": ["r²SCAN single point with band energies, 3 runs (13 atoms, 8×8×8 k-mesh, spin-polarised): from 19 s (bands at 55 k-points) to 44 s (bands at 320 k-points) on 16 vCPUs (AMD EPYC), summing to 90 s.", "BoltzTraP2, band interpolation and Boltzmann transport, 2 runs (13 atoms, 4 bands): 3 s (55 irreducible k-points) and 3 s (136 irreducible k-points) on 4 vCPUs (Intel Xeon).", "Together these used 24 vCPU-minutes."]}}